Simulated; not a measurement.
{"formula": "Ag2CoScF7", "space_group": "Imma", "property": "magnetic ordering temperature, exchange couplings and magnons", "method": {"name": "r²SCAN+U (U = 2.3 eV on Co) fit to collinear orders' energies, with a classical Monte Carlo", "program": "The DFT code and UppASD 6.0.2", "known_error": "On oxides and fluorides with a U it was mostly too low, and came within a quarter of the measured ordering temperature for 7 of 9 in our first test but only 1 of 11 in a second, where it gave 0.1 to 2 times the measured one, and it was far too high for a ferromagnetic iodide."}, "notes": ["These values belong to the calculated collinear order, which may well not be the real one, and another order would have others.", "The couplings are from the energies of collinear orders, with the relaxed crystal held. 13 runs were made, in cells of up to 44 atoms. The k-meshes have 18 to 27 points.", "The model leaves out anisotropy, which can hold a collinear order against a small gain.", "The Curie–Weiss temperature is much rougher than an ordering temperature, and can have the wrong sign where couplings compete.", "A coupling's neighbours are the number of such pairs that an atom of its first site has, on average.", "With the same couplings, quantum spins S would have mean-field and Curie–Weiss temperatures (S + 1)/S times as large as these classical ones.", "With a U the couplings and magnons may still be too strong. Classical spins order too low, which can hide that in the temperature.", "The remaining notes are on the crystal's structure and ground state.", "In our tests on five chlorides and bromides, the gap in r²SCAN with a U was up to 1.5 eV too narrow. We have tested no fluoride, whose gap may be several eV too narrow.", "r²SCAN+U can choose the wrong magnetic order, or give one to a crystal that really has none."], "caution": "Some of these results are doubtful; see the notes after them.", "values": {"neel_temperature_K": null, "mean_field_temperature_K": null, "curie_weiss_temperature_K": -26, "model_keeps_the_order": false, "magnon_bandwidth_meV": null, "mean_spins_with_what_they_induce_μB": {"Co": 3.0}, "chief_couplings": [{"pair": "Co–Co", "distance_Å": 3.74, "neighbours": 2, "spins": "opposed", "J_meV": -3.25}, {"pair": "Co–Co", "distance_Å": 6.56, "neighbours": 4, "spins": "opposed", "J_meV": -0.03}, {"pair": "Co–Co", "distance_Å": 7.49, "neighbours": 2, "spins": "parallel", "J_meV": 0.02}, {"pair": "Co–Co", "distance_Å": 7.55, "neighbours": 4, "spins": "parallel", "J_meV": -0.06}]}, "structure": {"cell": {"a": 7.486, "b": 10.544, "c": 7.804}, "sites": [["Ag", "4a", 0, 0, 0], ["Ag", "4c", 0.25, 0.25, 0.25], ["Co", "4d", 0.25, 0.25, 0.75], ["Sc", "4b", 0, 0, 0.5], ["F", "4e", 0, 0.25, 0.8369], ["F", "8h", 0, 0.0941, 0.271], ["F", "16j", 0.1982, 0.1186, 0.5646]], "relaxed_in": "r²SCAN+U (U = 2.3 eV on Co)", "starting_structure": "a calculated one from the Materials Cloud three-dimensional crystals database, as copied in the data set Massive Atomic Diversity"}, "ground_state": {"method": "r²SCAN+U", "program": "dft", "energy_above_hull_meV_per_atom": 19, "magnetic_order": "antiferromagnetic"}, "notes_on_the_results": {"notes": ["They are fitted to E = −Σ J e·e over pairs of unit vectors, so a positive J favours parallel spins. There are 5 couplings, out to 7.6 Å, which take in those of longer bonds. Of the couplings, 1 is too small to tell from none, and taken as none. The fit misses the energies by 0.00 meV per spin, where those energies span 6.7 meV per spin.", "All of one atom's couplings add up to: Co +6.47 meV. In such a sum each counts as positive where it favours this order. In the model, parallel spins lie 6.6 meV per spin above this order, with the structure held.", "Cooled in UppASD, the model ends in another collinear order, 0.08 meV per spin below this order. That gain is 2.5% of the cooled state's energy. In that state the Co–Co pairs at 6.56 Å that are opposed in this order have a mean cosine of +1.00, and the Co–Co pairs at 7.55 Å that are parallel in this order have a mean cosine of −1.00.", "In a classical Monte Carlo (UppASD) the cooled state orders at 4.0 K, against 26 K in mean field. Since that state isn't the collinear order that was calculated, neither of its temperatures is given as a value. Its couplings of over a twentieth of the strongest join the spins only into chains. The Monte Carlo's figure then rests on what little holds the order together, and on the shape of the sample that was simulated, so it isn't given as a value. Whether and where the real crystal orders would also depend on quantum fluctuations and on the anisotropy, which is left out."]}, "run_times": {"this_property": ["r²SCAN+U single point, 2 runs (22 atoms, 3×3×3 k-mesh, spin-polarised): 16 to 17 s each on 4 vCPUs (AMD EPYC).", "r²SCAN+U single point, 11 runs (44 atoms, spin-polarised): from 18 s to 41 s (both of those: 18 k-points) on 16 vCPUs, summing to 4.6 min.", "UppASD, classical Heisenberg Monte Carlo temperature scan with the model's ground state (2 spins and 12 couplings per cell, supercells of some thousands of spins): 60 s on 16 vCPUs (AMD EPYC).", "Together these used 92 vCPU-minutes."]}}